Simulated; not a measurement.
{"series": "Films of TaNi3 (space group I4/mmm) with diffuse faces", "what_changes": "the face and the current's direction", "about": "These values are gathered from the members' own records, and the series may have further members that aren't given here. A pair of members is compared in the methods that have both. The methods disagree on it if two put it in opposite orders, each by more than any stated margin, and it's otherwise too close to tell if one is within that margin. Signs are counted likewise. A percentage is null where the mean size is within the margin. Agreement between methods doesn't show that they're right.", "quantities": [{"quantity": "the resistivity at 10 nm and 295 K, in µΩ cm", "methods_and_checks": ["Plane-wave PAW DFT, on perfect crystals, each at its functional's own 0 K lattice. Each film or square line is a flawless single crystal at 295 K, with the bulk's bands, and with walls that are assumed to scatter every electron diffusely. Grain boundaries, liners, surface states and confinement are left out, so the narrowest widths only show that model's limit. It's solved in the relaxation-time approximation, in which each state takes the transport time of the nearest patch of the Fermi surface in the bulk's full Boltzmann solution for scattering by phonons. A mean is over 192 evenly spread orientations, as for long grains in series. This model passed its lab check on elemental metals' films. With diffuse faces the main method differed from 16 measured rises in resistivity of thin single-crystal films, of 6 elemental metals and nearly all from one laboratory, by 39% on average (12 too low), where our limit for passing is 50%, and gave about half of the one magnet's. It differed from 12 less certain values by a factor of 1.5 on average. An earlier study of this model missed a stricter limit on more films. Lines are unchecked. No compound has a firm check. The indices count a conventional cell whose a, b and c are 3.60, 3.60 and 7.41 Å."], "members": [{"member": "(001), with the current along [100]", "r²SCAN": 14.0, "PBEsol": 13.5, "RPBE": 14.8, "r²SCAN with spin–orbit coupling": 14.1}, {"member": "(001), with the current at right angles to [100]", "r²SCAN": 14.0, "PBEsol": 13.5, "RPBE": 14.8, "r²SCAN with spin–orbit coupling": 14.1}, {"member": "(100), with the current along [010]", "r²SCAN": 12.3, "PBEsol": 12.0, "RPBE": 13.2, "r²SCAN with spin–orbit coupling": 12.5}, {"member": "(100), with the current at right angles to [010]", "r²SCAN": 19.0, "PBEsol": 20.6, "RPBE": 21.8, "r²SCAN with spin–orbit coupling": 19.6}, {"member": "(110), with the current along [1-11]", "r²SCAN": 18.8, "PBEsol": 19.8, "RPBE": 21.0, "r²SCAN with spin–orbit coupling": 19.3}, {"member": "(110), with the current at right angles to [1-11]", "r²SCAN": 18.0, "PBEsol": 18.0, "RPBE": 19.5, "r²SCAN with spin–orbit coupling": 18.2}, {"member": "(101), with the current along [010]", "r²SCAN": 12.8, "PBEsol": 12.4, "RPBE": 13.6, "r²SCAN with spin–orbit coupling": 12.9}, {"member": "(101), with the current at right angles to [010]", "r²SCAN": 17.5, "PBEsol": 18.7, "RPBE": 19.8, "r²SCAN with spin–orbit coupling": 18.1}, {"member": "(111), with the current along [1-10]", "r²SCAN": 17.1, "PBEsol": 16.3, "RPBE": 17.9, "r²SCAN with spin–orbit coupling": 17.1}, {"member": "(111), with the current at right angles to [1-10]", "r²SCAN": 18.6, "PBEsol": 19.9, "RPBE": 21.1, "r²SCAN with spin–orbit coupling": 19.1}], "agreement": {"margin": 0.2, "all methods": {"on_each_member's_sign": {"agree": 10, "disagree": 0}, "on_each_pair's_order": {"agree": 41, "disagree": 1, "too_close_to_tell": 3}}, "PBEsol against r²SCAN": {"on_each_member's_sign": {"agree": 10, "disagree": 0}, "on_each_pair's_order": {"agree": 41, "disagree": 1, "too_close_to_tell": 3}, "mean_difference": 0.26, "mean_absolute_difference_as_percent_of_the_mean_size": 4.7, "mean_absolute_difference_in_changes_between_members_as_percent_of_their_mean_size": 34.3}, "RPBE against r²SCAN": {"on_each_member's_sign": {"agree": 10, "disagree": 0}, "on_each_pair's_order": {"agree": 41, "disagree": 1, "too_close_to_tell": 3}, "mean_difference": 1.54, "mean_absolute_difference_as_percent_of_the_mean_size": 9.5, "mean_absolute_difference_in_changes_between_members_as_percent_of_their_mean_size": 30.6}, "r²SCAN with spin–orbit coupling against r²SCAN": {"on_each_member's_sign": {"agree": 10, "disagree": 0}, "on_each_pair's_order": {"agree": 41, "disagree": 0, "too_close_to_tell": 4}, "mean_difference": 0.29, "mean_absolute_difference_as_percent_of_the_mean_size": 1.8, "mean_absolute_difference_in_changes_between_members_as_percent_of_their_mean_size": 8.8}}}]}